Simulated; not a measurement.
{"formula": "Ce2Br5", "space_group": "P2_1/m", "property": "orbital make-up of the electronic states", "method": {"name": "r²SCAN+U (U = 1 eV on Ce), with Löwdin's projections of the states", "program": "dft", "known_error": "We haven't tested it with a U on an f shell, and without a U another choice of orbitals often changes a share by 10 to 60% of itself, and typically moves a centre by 0.1 eV, or by 0.3 for an early metal's d and 0.7 for a metal's p."}, "notes": ["The DFT code projects the states on free atoms' orbitals, made orthogonal by Löwdin's method, and our own script averages over energy, so counts and shares are approximate.", "A shell's centre is the mean energy of the middle 80% of its filled states, over all its element's atoms, and its marks are the means around their 10% and 90% points. Its count includes its share of the bonds, so a formally empty shell has one too.", "Energies are from the valence-band top, and states are counted down to −12 eV, or −17 for Ce 5d and Br 4p. A shell may have gaps between its marks, so its centre is a mean and needn't be a level. Weight in a distant band can pull a mark far out, and the centre too.", "The U lowers the filled states of the shell that it acts on and raises the empty ones, so these figures depend on its size.", "The shares of the highest filled and the lowest empty state are means over any states that are degenerate with them. Those within 0.3 eV can differ, since a flatter band nearby can outweigh that state.", "The rest of the states lies in shells that aren't named, such as most elements' outer s, or in no orbital, as between the atoms. Most metals' empty p shells aren't projected on, so their neighbours' counts and shares take in part of that weight.", "The d shell of Ce is wide enough to take in part of the neighbours' states, so its weight in the filled states can be too high.", "These states are calculated without spin–orbit coupling, which would split Br 4p and Ce 4f.", "The remaining notes are on the crystal's structure and ground state.", "In our tests on UO₂, CeO₂ and CeF₃, the gap in r²SCAN+U was about 1 to 3 eV too narrow (against the measured gaps in Chen and Kaltsoyannis, J. Phys. Chem. C 126, 11426, 2022; Lukens et al., Chemical Science, 2023; and Itoh et al., Journal of Luminescence, 2009).", "r²SCAN+U can choose the wrong magnetic order, or give one to a crystal that really has none."], "caution": "The crystal's structure or ground state is in some doubt; see the notes after the results.", "values": {"filled_shells": {"Ce 5d": {"electrons_per_atom": 1.6, "centre_eV": null, "lower_mark_eV": null, "upper_mark_eV": -0.4}, "Ce 4f": {"electrons_per_atom": 1.3, "centre_eV": -1.35, "lower_mark_eV": -2.8, "upper_mark_eV": -0.4}, "Br 4p": {"electrons_per_atom": 5.3, "centre_eV": -4.52, "lower_mark_eV": -5.6, "upper_mark_eV": -3.5}}, "shares_within_0.3_eV_of_the_valence_band_top_percent": {"Ce 5d": 52, "Ce 4f": 35, "Br 4p": 6, "the rest": 7}, "shares_within_0.3_eV_of_the_conduction_band_bottom_percent": {"Ce 4f": 90, "Ce 5d": 7, "Br 4p": 2, "the rest": 1}, "shares_of_the_highest_filled_state_percent": {"Ce 5d": 63, "Ce 4f": 22, "Br 4p": 8, "the rest": 6}, "shares_of_the_lowest_empty_state_percent": {"Ce 4f": 97, "Ce 5d": 2, "Br 4p": 1}, "other_spins_edge_below_the_valence_band_top_eV": 3.18, "other_spins_edge_above_the_conduction_band_bottom_eV": 0.35, "top_and_bottom_have_opposite_spins": false}, "structure": {"cell": {"a": 7.922, "b": 4.257, "c": 13.634, "beta": 90.73}, "sites": [["Ce", "2e", 0.0672, 0.25, 0.3388], ["Ce", "2e", 0.5719, 0.25, 0.8435], ["Br", "2e", 0.1524, 0.25, 0.5676], ["Br", "2e", 0.3091, 0.25, 0.0124], ["Br", "2e", 0.6572, 0.25, 0.6258], ["Br", "2e", 0.6661, 0.25, 0.2274], ["Br", "2e", 0.9535, 0.25, 0.8225]], "relaxed_in": "r²SCAN+U (U = 1 eV on Ce)", "starting_structure": "a calculated one from the Materials Project"}, "ground_state": {"method": "r²SCAN+U", "program": "dft", "energy_above_hull_meV_per_atom": 0, "magnetic_order": "ferromagnetic", "kind_of_order_is_decided_in_this_method": false}, "notes_on_the_results": {"notes": ["Part of Ce 5d lies far down, among the s bands, which pull its lower mark down to −13.1 eV, and can pull its centre too, which comes out at −4.87 eV, so neither is given as a value.", "The remaining notes are on the crystal's structure and ground state.", "The magnetic order is undecided, since the lowest states are too close to rank with confidence.", "An order of the f orbitals shifts atoms by up to 0.03 Å, which is averaged out in the structure that is given.", "The electrons with a U may settle in several states, and this is the lowest that a search found in this cell."]}, "run_times": {"this_property": ["r²SCAN+U single point with density of states (14 atoms, 84 k-points, 364-point k-mesh for the density of states, spin-polarised): 4.0 min on 16 vCPUs (AMD EPYC)."]}}